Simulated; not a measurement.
{"formula": "SrCa3Zn8", "space_group": "P3m1", "property": "electric field gradients and quadrupole couplings", "method": {"name": "r²SCAN", "program": "dft", "known_error": "In our tests on 74 crystals, 83 quadrupole couplings of various elements lay typically 10% from the measured ones, and within 25% four times in five, though small ones can be far off."}, "notes": ["The gradients are for atoms at rest. Vzz is the tensor's principal value of largest size. A coupling is the size of eQVzz/h, for the isotope's tabulated quadrupole moment Q (Stone, IAEA, INDC(NDS)-0833, 2021). A site's number counts its element's sites in the structure's order."], "caution": "Some of these results are doubtful; see the notes after them.", "values": {"sites": {"Sr": {"Vzz_1e21_V_per_m2": 2.19, "asymmetry": 0.0, "isotope": "87Sr", "quadrupole_coupling_size_MHz": 16.2, "highest_NQR_line_MHz": 2.7}, "Ca1": {"Vzz_1e21_V_per_m2": 1.16, "asymmetry": 0.0, "isotope": "43Ca", "quadrupole_coupling_size_MHz": 1.15, "highest_NQR_line_MHz": 0.246}, "Ca2": {"Vzz_1e21_V_per_m2": 0.74, "asymmetry": 0.0, "isotope": "43Ca", "quadrupole_coupling_size_MHz": 0.728, "highest_NQR_line_MHz": 0.156}, "Ca3": {"Vzz_1e21_V_per_m2": 0.55, "asymmetry": 0.0, "isotope": "43Ca", "quadrupole_coupling_size_MHz": 0.541, "highest_NQR_line_MHz": 0.116}, "Zn1": {"Vzz_1e21_V_per_m2": -0.89, "asymmetry": 0.0, "Vzz_axis": "along c", "isotope": "67Zn", "quadrupole_coupling_size_MHz": 2.63, "highest_NQR_line_MHz": 0.788}, "Zn2": {"Vzz_1e21_V_per_m2": -0.37, "asymmetry": 0.0, "Vzz_axis": "along c", "isotope": "67Zn", "quadrupole_coupling_size_MHz": 1.11, "highest_NQR_line_MHz": 0.332}, "Zn3": {"Vzz_1e21_V_per_m2": -1.28, "asymmetry": 0.52, "Vzz_axis": "at 28° to its shortest bond (to Zn)", "isotope": "67Zn", "quadrupole_coupling_size_MHz": 3.77, "highest_NQR_line_MHz": 1.08}, "Zn4": {"Vzz_1e21_V_per_m2": 0.7, "asymmetry": 0.08, "Vzz_axis": "at right angles to c", "isotope": "67Zn", "quadrupole_coupling_size_MHz": 2.06, "highest_NQR_line_MHz": 0.616}}}, "structure": {"cell": {"a": 5.614, "c": 8.852}, "sites": [["Sr", "1a", 0, 0, 0], ["Ca", "1a", 0, 0, 0.3909], ["Ca", "1b", "1/3", "2/3", 0.4993], ["Ca", "1b", "1/3", "2/3", 0.8831], ["Zn", "1c", "2/3", "1/3", 0.4403], ["Zn", "1c", "2/3", "1/3", 0.9434], ["Zn", "3d", 0.5026, 0.4974, 0.1961], ["Zn", "3d", 0.828, 0.172, 0.6891]], "relaxed_in": "r²SCAN", "starting_structure": "a calculated one from the Alexandria database"}, "ground_state": {"method": "r²SCAN", "program": "dft", "energy_above_hull_meV_per_atom": 37, "magnetic_order": "none"}, "notes_on_the_results": {"notes": ["At Zn1, a coarser mesh of k-points changes the gradient by 10%.", "At Zn2, a coarser mesh of k-points changes the gradient by 15%.", "At Zn3, a coarser mesh of k-points changes the gradient by 12%.", "At Zn4, a coarser mesh of k-points changes the gradient by 22%.", "At Sr, Ca1, Ca2 and Ca3, a coarser mesh of k-points may change the gradient by up to a quarter, or by 0.04 × 10²¹ V/m² where it is small."]}, "run_times": {"this_property": ["r²SCAN single point with electric field gradients (12 atoms, 972 k-points): 23 s on 16 vCPUs (AMD EPYC).", "r²SCAN single point with electric field gradients (12 atoms, 450 k-points): 40 s on 4 vCPUs (AMD EPYC).", "Together these used 8.8 vCPU-minutes."]}}